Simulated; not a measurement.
{"formula": "NaMnNpBr6", "space_group": "P-31c", "property": "electric field gradients and quadrupole couplings", "method": {"name": "r²SCAN+U (U = 1.7 eV on Mn and 1 eV on Np)", "program": "dft", "known_error": "In our tests on 74 crystals, none a known magnet or with a U, 83 quadrupole couplings lay typically 10% from the measured ones, but small ones can be far off, and in four salts with nearly degenerate d orbitals Fe's Mössbauer splittings were mostly 1.6 to 3 times too large."}, "notes": ["The gradients are for atoms at rest. Vzz is the tensor's principal value of largest size. A coupling is the size of eQVzz/h, for the isotope's tabulated quadrupole moment Q (Stone, IAEA, INDC(NDS)-0833, 2021).", "Spin–orbit coupling is left out, which can move the gradients at and beside Np. In our tests it moved some heavy elements' by next to nothing, and Bi's in Bi₂Se₃ by over half.", "The gradients are those of the magnetic state, whose order, uneven filling of the orbitals or slight distortion can give a site a gradient or an asymmetry that the structure's symmetry forbids. Where it makes a site's atoms differ, the largest is given. An NQR line leaves out the hyperfine field of that order, which would split it.", "The remaining notes are on the crystal's structure and ground state.", "The ground state's moments on neptunium are the spins alone, without the orbital moments that spin–orbit coupling brings. The real moments on neptunium, and their order, may be quite different, or they may vanish.", "In our tests on five chlorides and bromides, the gap in r²SCAN with a U was up to 1.5 eV too narrow.", "With spin–orbit coupling a gap in r²SCAN+U is usually too narrow, so it needn't be nearer the real one than the gap without.", "r²SCAN+U can choose the wrong magnetic order, or give one to a crystal that really has none."], "caution": "The crystal's structure or ground state is in some doubt; see the notes after the results.", "values": {"sites": {"Na": {"Vzz_1e21_V_per_m2": -0.023, "asymmetry": 0.0, "isotope": "23Na", "quadrupole_coupling_size_MHz": 0.057, "highest_NQR_line_MHz": 0.028}, "Mn": {"Vzz_1e21_V_per_m2": -0.017, "asymmetry": 0.0, "isotope": "55Mn", "quadrupole_coupling_size_MHz": 0.136, "highest_NQR_line_MHz": 0.041}, "Np": {"Vzz_1e21_V_per_m2": null}, "Br": {"Vzz_1e21_V_per_m2": -12.5, "asymmetry": 0.5, "Vzz_axis": "at 87° to its shortest bond (to Mn)", "isotope": "79Br", "quadrupole_coupling_size_MHz": 93.5, "highest_NQR_line_MHz": 48.6}}}, "structure": {"cell": {"a": 7.181, "c": 12.973}, "sites": [["Na", "2b", 0, 0, 0], ["Mn", "2c", "1/3", "2/3", 0.25], ["Np", "2d", "2/3", "1/3", 0.25], ["Br", "12i", 0.0221, 0.3606, 0.1296]], "relaxed_in": "r²SCAN+U (U = 1.7 eV on Mn and 1 eV on Np)", "starting_structure": "a calculated one from the Alexandria database"}, "ground_state": {"method": "r²SCAN+U", "program": "dft", "energy_above_hull_meV_per_atom": 35, "magnetic_order": "antiferromagnetic", "kind_of_order_is_decided_in_this_method": false}, "notes_on_the_results": {"notes": ["In 10²¹ V/m², Vzz comes out as +13.4 (asymmetry 0.00) at Np. That isn't given as a value, since the f shell may be partly filled, and this calculation can't be relied on for which of its orbitals are filled.", "By Löwdin's projections, Br's p orbital along the axis of Vzz holds 1.90 electrons, and the two across it 1.81 each on average. These counts move charge from anions to cations, so they compare only between sites with like neighbours, and to about 0.03 electron. In our tests an imbalance of under 0.2 electron followed the gradient poorly.", "The remaining notes are on the crystal's structure and ground state.", "The magnetic order is undecided, since the lowest states are too close to rank with confidence.", "The electrons with a U may settle in several states, and this is the lowest that a search found in this cell."]}, "run_times": {"this_property": ["r²SCAN+U single point with electric field gradients (18 atoms, 75 k-points, spin-polarised): 19 s on 16 vCPUs (AMD EPYC).", "r²SCAN+U single point (18 atoms, 75 k-points, spin-polarised): 76 s on 16 vCPUs (Intel Xeon).", "Together these used 25 vCPU-minutes."]}}